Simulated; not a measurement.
{"formula": "K2Co2F7", "space_group": "Ama2", "property": "relaxed structure and formation energy", "method": {"name": "r²SCAN+U (U = 2.3 eV on Co)", "program": "dft", "known_error": "On oxides and halides with a U in our tests, it missed measured formation enthalpies by 0.03 eV per atom and volumes by 1% on average. Its competing phases and elements may have used any of our builds. Put on one zero, their energies agreed within 0.13 meV per atom in nine of ten, but about one magnetic run in fifty ended in another state."}, "notes": ["A learned potential took the relaxation's first steps, and DFT finished it. No distortion of lower symmetry was looked for, except any that an order of spins or orbitals brings, so the crystal may be unstable against one.", "The hull is built from a list of measured and predicted phases of these elements, in the same method. Most of those were relaxed by a learned potential and then loosely by DFT, which in a few left the potential's cell as it was.", "The energies of the metals with a U, and of O₂, F₂ and Cl₂, each have a shift that is fitted to measured formation enthalpies.", "In our tests on fluorides of Cr and Co, the method favoured the metal's higher valence by about 0.2 eV per metal atom, which bears on the energy above the hull.", "A label such as K1 counts that element's sites, in the structure's order.", "The formation energy is relative to bcc K, Co's fitted energy and F₂'s fitted energy.", "Our list of phases has no other structure of this formula, so none was compared.", "Its gap is called direct or indirect in the zone of the magnetic cell, which is twice as large as the crystal's primitive cell and folds its bands.", "In our tests on five chlorides and bromides, the gap in r²SCAN with a U was up to 1.5 eV too narrow. We have tested no fluoride, whose gap may be several eV too narrow.", "r²SCAN+U can choose the wrong magnetic order, or give one to a crystal that really has none.", "With a U, an order of the d orbitals can distort a crystal far more than it really does."], "caution": "Some of these results are doubtful; see the notes after them.", "structure": {"cell": {"a": 5.822, "b": 26.449, "c": 4.026}, "sites": [["K", "4b", 0.25, 0.0511, 0], ["K", "4b", 0.25, 0.2978, 0.4984], ["Co", "4b", 0.25, 0.1583, 0.4979], ["Co", "4b", 0.25, 0.4448, 0.0038], ["F", "4a", 0, 0, 0.505], ["F", "4b", 0.25, 0.1558, 0.9979], ["F", "4b", 0.25, 0.4465, 0.5028], ["F", "8c", 0.0181, 0.1058, 0.4974], ["F", "8c", 0.0202, 0.206, 0.4982]], "relaxed_in": "r²SCAN+U (U = 2.3 eV on Co)", "before_relaxation": {"source": "a calculated one from the Alexandria database", "space_group": "Cmcm", "cell": {"a": 4.015, "b": 27.785, "c": 5.915}, "sites": [["K", "4c", 0, 0.2897, 0.25], ["K", "4c", 0, 0.5498, 0.25], ["Co", "4c", 0, 0.1536, 0.25], ["Co", "4c", 0, 0.9457, 0.25], ["F", "4a", 0, 0, 0], ["F", "4c", 0, 0.4487, 0.25], ["F", "4c", 0, 0.6507, 0.25], ["F", "8f", 0, 0.1017, 0.0184], ["F", "8f", 0, 0.202, 0.0263]]}}, "values": {"formation_energy_eV_per_atom": -2.593, "energy_above_hull_meV_per_atom": 18, "band_gap_eV": 0.9, "gap_is_direct": false, "least_direct_gap_eV": 0.93, "density_g_per_cm3": 3.53, "volume_Å3_per_atom": 14.09, "magnetic_order": "antiferromagnetic", "kind_of_order_is_decided_in_this_method": true, "net_moment_μB_per_formula_unit": 0.0, "dimensions_of_bonding": 3, "is_polar": false, "nearest_neighbours_Å": {"Co–F": 1.84, "K–F": 2.56}, "neighbours": {"K1": "12 F at 2.77 to 2.91 Å [KF₁₂ cuboctahedron]", "K2": "8 F (4 at 2.56, 2 at 2.77 and 2 at 3.16 Å) [4 more F at 3.60 to 3.61 Å]", "Co1": "6 F (2 at 1.84, 2 at 1.94 and 2 at 2.01 Å) [CoF₆ octahedron]", "Co2": "6 F (1 at 2.01, 1 at 2.02 and 4 at 2.06 Å) [CoF₆ octahedron, angles 86 to 99°]", "F1": "2 Co at 2.06 Å (180° apart) and 4 K (2 at 2.81 and 2 at 2.84 Å)", "F2": "2 Co at 2.01 Å (176° apart) and 3 K (1 at 2.77 and 2 at 3.16 Å)", "F3": "2 Co at 2.01 and 2.02 Å (177° apart) and 3 K (1 at 2.77 and 2 at 2.91 Å)", "F4": "2 Co at 1.94 and 2.06 Å (175° apart) and 2 K at 2.81 and 2.83 Å", "F5": "1 Co at 1.84 Å and 3 K (2 at 2.56 and 1 at 2.77 Å)"}, "shortest_distances_of_other_pairs_Å": {"K–Co": 3.45, "K–K": 3.97, "Co–Co": 3.99}, "lowest_mixture_of_other_formulas": [{"formula": "KCoF4", "space_group": "Pbcm", "share_of_atoms": 0.545, "formation_energy_eV_per_atom": -2.542, "structure_is_by_analogy": true}, {"formula": "KCoF3", "space_group": "Pm-3m", "share_of_atoms": 0.455, "formation_energy_eV_per_atom": -2.694, "structure_is_from": "the Materials Project"}], "energy_above_that_mixture_meV_per_atom": 18}, "notes_on_the_results": {"notes": ["The crystal's structure is within 0.1 Å of space group Cmcm.", "The crystal's relaxation began in space group Cmcm with 22 atoms in the primitive cell, and didn't keep that symmetry.", "Through its 6 F, Co1 shares corners with 4 Co (Co–F–Co 175 to 176°). Through its 6 F, Co2 shares corners with 6 Co (Co–F–Co 175 to 180°). That count leaves out K.", "Occupations of the d shells' natural orbitals, out of 1 for each spin, with U = 2.3 eV on Co: Co1, majority 1.00 × 3, 0.99 × 2 and minority 1.00, 0.30, 0.22, 0.11 × 2; Co2, majority 1.00 × 3, 0.99 × 2 and minority 1.00 × 2, 0.09, 0.08, 0.03.", "The electrons with a U may settle in several states, and this is the lowest that a search found in this cell. The orbitals with a U have less symmetry than the starting structure, and the atoms were free to follow."]}, "run_times": {"relaxation_and_ground_state": ["The learned potential PET-OMat, first guess at the structure, which DFT may not use (22 atoms): 9 s on 4 vCPUs (AMD EPYC).", "r²SCAN+U single point, 8 runs (spin-polarised): from 30 s (22 atoms, 40 k-points) to 9.2 min (22 atoms, 160 k-points) on 4 vCPUs, summing to 15 min.", "r²SCAN+U search for the lowest filling of the orbitals, 2 runs (22 atoms, 15 k-points, spin-polarised, light settings): 9.0 to 19 min each on 4 vCPUs (Intel Xeon).", "r²SCAN+U search for the lowest filling of the orbitals (44 atoms, 4 k-points, spin-polarised, light settings): 19 s on 16 vCPUs (AMD EPYC).", "r²SCAN+U relaxation, 2 runs (spin-polarised): 6 s (44 atoms, 72 k-points, 2 steps) and 7 s (22 atoms, 80 k-points, 8 steps) on one H100 GPU.", "r²SCAN+U relaxation, 3 runs (spin-polarised): from 54 s (22 atoms, 189 k-points, 2 steps) to 98 s (44 atoms, 36 k-points, 8 steps) on 16 vCPUs (AMD EPYC), summing to 3.8 min.", "r²SCAN+U relaxation (22 atoms, 80 k-points, spin-polarised, 2 steps): 66 s on 4 vCPUs (Intel Xeon 6975P-C).", "r²SCAN+U single point (22 atoms, 80 k-points, light settings): 22 s on 4 vCPUs (AMD EPYC).", "r²SCAN+U single point, 20 runs (spin-polarised, light settings): from 18 s (22 atoms, 80 k-points) to 2.4 min (44 atoms, 50 k-points) on 16 vCPUs, summing to 18 min.", "r²SCAN+U single point with band energies, 2 runs (44 atoms, 72 k-points, spin-polarised): 1.9 min (bands at 92 k-points) and 2.4 min (bands at 36 k-points) on 16 vCPUs.", "Together these used 10 vCPU-hours and 13 s of an H100."]}}